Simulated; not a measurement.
{"formula": "SrIn2NpCl8", "space_group": "P2/m", "property": "band gap", "method": {"name": "HSE06, without phonons or spin–orbit coupling", "program": "dft"}, "notes": ["HSE06 exaggerates a metal's splitting of the spins, and can make a half-metal of one that really has no such gap, or no moments.", "The calculation keeps the crystal's symmetry, so it could miss a gap that needs orbitals or charges to order, or atoms to pair.", "The remaining notes are on the crystal's structure and ground state.", "A partly filled 5f shell has several states in r²SCAN, and a calculation can end in one that is up to 0.1 eV per atom above the lowest, with another gap and another ranking of the magnetic orders. In our tests, r²SCAN's volumes for metals with moments on uranium, plutonium or americium ran from 6% too small to 15% too large.", "The ground state's moments on neptunium are the spins alone, without the orbital moments that spin–orbit coupling brings. The real moments on neptunium, and their order, may be quite different, and in many such metals they vanish.", "Without a U, r²SCAN+rVV10 can turn an insulating oxide or halide with moments into a metal.", "r²SCAN+rVV10 can give a metal moments that are too large, or that the real one lacks, and can choose the wrong order."], "caution": "Some of these results are doubtful; see the notes after them.", "structure": {"cell": {"a": 4.829, "b": 9.717, "c": 6.978, "beta": 89.99}, "sites": [["Sr", "1a", 0, 0, 0], ["In", "2l", 0.5, 0.2444, 0.5], ["Np", "1b", 0, 0.5, 0], ["Cl", "2m", 0.501, 0, 0.2496], ["Cl", "2n", 0.4966, 0.5, 0.2288], ["Cl", "4o", -0.0021, 0.2637, 0.7634]], "relaxed_in": "r²SCAN+rVV10", "starting_structure": "a calculated one from the Alexandria database"}, "values": {"band_gap_eV": 0.0, "gap_of_one_spin_eV": 3.56}, "ground_state": {"method": "r²SCAN+rVV10", "program": "dft", "energy_above_hull_meV_per_atom": 122, "band_gap_eV": 0.0, "band_gap_with_spin_orbit_eV": 0.0, "magnetic_order": "ferromagnetic", "kind_of_order_is_decided_in_this_method": false}, "notes_on_the_results": {"notes": ["It is a half-metal in HSE06: the minority spin has a gap of 3.56 eV, with the Fermi level about 0.2 eV above the gap's lower edge.", "HSE06's state is the lower of two that were found with the d or f orbitals filled differently, by 5 meV per atom.", "In r²SCAN+rVV10 it isn't a half-metal.", "The remaining notes are on the crystal's structure and ground state.", "The crystal's relaxation moved far from the starting structure.", "The crystal's structure is within 0.1 Å of space group Pmmm.", "The crystal's strongest bonds, judged by their lengths, formed layers before its relaxation, and now form a three-dimensional network.", "The magnetic order is undecided, since the lowest states are too close to rank with confidence.", "The magnetic order is in doubt, since the runs that ranked the orders may have filled the orbitals differently.", "The ground state's Fermi level lies about 0.3 eV below a gap of about 1.2 eV, with 1 hole between them for every 12 atoms. DFT can miss strong correlation in the 5f bands of neptunium, so the real states at the Fermi level may be quite different."], "on_the_method": {"known_error": "In our tests HSE06 and r²SCAN disagreed on which magnets are half-metals, as on Co₂MnSi and Co₂FeSi, and we have no test of one spin's gap against measurement."}}, "run_times": {"this_property": ["HSE06 single point with band energies, 2 runs (12 atoms, 72 k-points, bands at 10 k-points, spin-polarised): 8.8 to 10 min each on 32 vCPUs (Intel Xeon).", "PBEsol+U single point, 4 runs (12 atoms, 12 k-points, spin-polarised): 20 to 98 s each on 4 vCPUs (Intel Xeon), summing to 3.3 min.", "PBEsol+U search for the lowest filling of the orbitals (12 atoms, 12 k-points, spin-polarised, light settings): 1.9 min on 4 vCPUs (Intel Xeon).", "Together these used 10 vCPU-hours."]}}